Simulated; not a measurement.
{"formula": "La6ScZn5", "space_group": "Cmmm", "property": "Bader charges", "method": {"name": "r²SCAN, with Bader's analysis of the density", "program": "our DFT code", "known_error": "In our tests on over 100 crystals, our DFT code's and VASP's mean charges of an element differed by 0.01 e in the median, and by about 0.3 e at most, in perchlorates, where our DFT code's match a calculation with all the electrons."}, "notes": ["Sites are numbered by element in the order of the structure's list, and are given only where an element's atoms differ by 0.05 e or more.", "A Bader charge is not an oxidation state: in a salt it's usually smaller, and in an alloy it also counts how the atoms share the space.", "Our own script averages the atoms' charges, and gives any maximum of the density on a bond between two like atoms of a non-metal or metalloid to those atoms.", "Electrons between the atoms, as in an electride, count as an atom's unless the density has a maximum there."], "values": {"mean_charges_e": {"La": 0.97, "Sc": 0.47, "Zn": -1.26}, "charges_of_unlike_sites_e": {"La1": 0.89, "La2": 1.01, "Zn1": -1.18, "Zn2": -1.42, "Zn3": -1.13}, "mean_basin_volumes_Å3": {"La": 26.7, "Sc": 21.9, "Zn": 28.4}}, "structure": {"cell": {"a": 5.269, "b": 16.174, "c": 7.607}, "sites": [["La", "4k", 0, 0, 0.2762], ["La", "8n", 0, 0.3269, 0.2517], ["Sc", "2b", 0.5, 0, 0], ["Zn", "2c", 0.5, 0, 0.5], ["Zn", "4i", 0, 0.1462, 0], ["Zn", "4j", 0, 0.1676, 0.5]], "relaxed_in": "r²SCAN", "starting_structure": "a calculated one from the Alexandria database"}, "ground_state": {"method": "r²SCAN", "program": "our DFT code", "energy_above_hull_meV_per_atom": 58, "magnetic_order": "none"}, "run_times": {"this_property": ["Our DFT code, r²SCAN single point with Bader charges (12 atoms, 320 k-points): 23 s on 16 vCPUs (AMD EPYC)."]}}